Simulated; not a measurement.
{"material": "amorphous Nb₃₃Al₂₉Ti₂₀Ge₁₈ oxide", "nominal_atomic_percent": {"Al": 9.6, "Ge": 5.96, "Nb": 10.93, "O": 66.89, "Ti": 6.62}, "how_its_cells_were_made": "The learned potential PET-MAD-S 1.6 cooled 6 melts of about 100 atoms (starting temperature 3700 to 4100 K) at 81 to 90 K/ps, with its pressure corrected to DFT's, to 45% of their starting temperature, and then to 300 K in a few ps. VASP, in r²SCAN+rVV10 without spin, then relaxed each glass's atoms and volume at 0 K. Springs kept the hot anions from pairing. So fast a quench leaves more disorder than a real glass has, and the composition may really crystallise or unmix.", "cell": "Number 6 of 6. One cell's values scatter about the glass's.", "atoms_in_the_cell": {"Al": 9, "Ge": 6, "Nb": 11, "O": 67, "Ti": 7}, "structure": {"method": "A learned potential's quench, last relaxed in r²SCAN+rVV10 by our DFT code.", "cubic_cell_side_angstrom": 10.88, "positions_angstrom": {"Al": [[3.59, 1.92, 9.43], [8.09, 8.01, 1.18], [2.55, 10.74, 8.05], [9.58, 1.6, 8.42], [0.99, 8.47, 9.35], [0.76, 0.58, 10.47], [1.14, 4.0, 4.34], [10.6, 9.68, 4.47], [7.03, 2.58, 2.95]], "Ge": [[4.58, 0.75, 3.49], [9.54, 9.41, 7.44], [8.46, 2.77, 5.72], [0.55, 1.38, 5.91], [6.67, 5.53, 3.24], [5.62, 5.21, 8.79]], "Nb": [[9.34, 6.32, 5.21], [4.32, 3.79, 4.85], [5.53, 0.87, 6.64], [6.45, 7.85, 6.83], [7.04, 10.02, 9.07], [2.86, 8.12, 5.98], [6.59, 10.53, 1.21], [2.16, 4.1, 1.48], [1.17, 7.16, 3.57], [2.53, 5.0, 7.92], [9.62, 4.89, 8.14]], "O": [[0.89, 6.92, 10.11], [6.56, 6.08, 7.6], [8.98, 4.42, 6.12], [0.38, 0.57, 4.37], [1.35, 8.83, 4.85], [0.3, 9.72, 10.4], [0.32, 5.52, 4.64], [4.32, 7.69, 0.47], [10.58, 1.69, 9.76], [4.06, 0.9, 7.98], [5.18, 6.34, 2.84], [8.4, 2.71, 4.02], [4.79, 7.72, 5.98], [7.73, 3.19, 10.8], [1.13, 5.85, 2.07], [1.42, 8.43, 2.16], [5.27, 2.42, 3.44], [6.55, 0.98, 8.39], [8.78, 3.2, 8.33], [6.94, 2.05, 6.15], [2.32, 0.75, 9.7], [0.57, 4.69, 8.06], [6.2, 5.53, 10.41], [7.39, 0.57, 10.5], [8.28, 5.74, 3.81], [4.29, 2.28, 5.87], [10.21, 7.73, 4.25], [5.3, 0.03, 4.9], [2.93, 3.42, 8.75], [2.84, 4.16, 3.68], [5.27, 10.18, 10.34], [1.21, 2.96, 5.7], [9.99, 9.83, 2.8], [5.97, 4.65, 4.72], [7.24, 1.08, 2.13], [9.83, 7.7, 1.06], [0.69, 3.12, 2.88], [1.01, 4.37, 0.08], [6.24, 9.91, 7.05], [3.4, 4.74, 6.3], [8.91, 10.81, 8.4], [4.92, 2.12, 10.55], [0.17, 8.77, 7.86], [5.68, 8.28, 8.77], [2.53, 2.29, 1.38], [9.75, 1.76, 6.52], [2.87, 0.93, 3.7], [9.52, 9.88, 5.81], [5.85, 3.54, 8.47], [6.85, 4.14, 2.12], [2.16, 6.97, 7.22], [0.77, 0.37, 1.37], [7.72, 7.5, 5.54], [3.13, 9.79, 6.63], [1.08, 0.55, 7.31], [4.85, 10.72, 2.04], [7.29, 9.16, 2.25], [3.76, 4.91, 0.96], [8.09, 8.54, 8.04], [7.6, 9.02, 10.67], [2.66, 9.13, 9.1], [9.61, 6.53, 7.09], [3.97, 5.89, 8.84], [9.52, 4.95, 1.39], [9.19, 5.54, 9.86], [2.79, 6.89, 4.33], [7.22, 6.5, 1.44]], "Ti": [[1.41, 1.4, 2.7], [10.83, 5.94, 0.46], [6.51, 2.29, 9.79], [0.03, 9.29, 1.42], [5.1, 6.18, 1.0], [4.33, 8.73, 9.87], [7.99, 4.85, 0.51]]}}, "density": {"method": "The volume that VASP's r²SCAN+rVV10 gave after the learned potential's quench.", "known_error": "It was 4% from the measured density (root mean square) in 45 oxide glasses and dense films.", "g_per_cm3": 4.01}, "thermal_conductivity": {"method": "Calculated by the harmonic theory of Allen and Feldman, in r²SCAN+rVV10 without spin, by our plane-wave PAW DFT code. That relaxed the cell's atoms again at its volume, to 0.003 eV/Å, and found its force constants by perturbation theory, at 500 eV and Γ. They were interpolated to 4×4×4 wavevectors, with the long-ranged forces of the Born charges. A mode's diffusivity sums its couplings to the others by the heat flux, and we gave that sum's delta function a Gaussian's standard deviation of 1.2 meV, which is four spacings of the lower half of the modes. The modes have Bose–Einstein statistics, and the structure is frozen at every temperature. Anharmonicity, the long free paths of sound waves, any electrons' heat and a film's interfaces are left out.", "known_error": "It usually reads low, and it failed its check on films. For about 55 bulk oxide glasses at room temperature, it gave a median 0.8 of the measured value, and 0.65 to 1.1 for eight in ten. About a quarter of those were measured as diffusivities, which we multiplied by our own heat capacities. For 19 oxide and nitride films the median was 0.8 too, but that range was 0.5 to 1.6, and it predicted the changes between one laboratory's films no better than assuming none. In–Zn and In–Ga–Zn oxides read 0.45 to 0.75, and no oxide of Hf or Zr could be checked. Other temperatures are nearly unchecked, and the cold values can be much lower still, as Si₃N₄'s was at 100 K.", "at_300_k_w_per_m_k": 0.816, "along_x_y_and_z_at_300_k_w_per_m_k": [0.809, 0.847, 0.793], "by_temperature_w_per_m_k": {"100 K": 0.403, "150 K": 0.561, "200 K": 0.673, "250 K": 0.755, "300 K": 0.816, "400 K": 0.896, "500 K": 0.943, "600 K": 0.973}}, "dielectric_response": {"method": "Perturbation theory in r²SCAN+rVV10 by our DFT code, on a shifted 2×2×2 mesh, with the ions' part from the harmonic modes at Γ. One soft mode can dominate that part in a cell.", "known_error": "These weren't themselves checked against measurements. In 356 oxide cells both constants were a median 2% above those of a method in VASP, whose static constant erred by about 25% against measured oxides. That one was 1.6 to 1.8 times too high for five of nine films with much La or Zr, and only 0.4 to 0.6 of the four highest measured constants, those of Nb₂O₅, SrTa₂O₆, LaLuO₃ and a bismuth borate.", "electronic_dielectric_constant": 3.95, "static_dielectric_constant": 14.6, "mean_born_charges_e": {"Al": 3.12, "Ge": 3.7, "Nb": 5.77, "O": -2.18, "Ti": 4.62}}, "run_times": ["r²SCAN+rVV10 relaxation, perturbation theory with a field and Allen–Feldman sums in our DFT code (100 atoms): 565 s on 16 vCPUs (AMD EPYC)."]}